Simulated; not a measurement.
{"formula": "KNO3", "space_group": "Pnma", "property": "the electronic and static permittivities, Born charges and optical vibrations at Γ", "method": {"name": "the dielectric response, starting from the crystal as relaxed in PBE+D3", "program": "our DFT code", "run_in": "PBE+D3", "as_run": ["Our DFT code calculated the response to a field and the vibrations at Γ by perturbation theory in PBE+D3, for the relaxed crystal."], "by_quantity": ["birefringence: PBE+D3, of the electrons alone, at long wavelengths; in size", "refractive index: PBE+D3, of the electrons alone, at long wavelengths"], "in_general": "Perturbation theory gives the electronic permittivity and, except in most magnets, the Born charges. Where it can't take the ground state's functional, another stands in. Harmonic vibrations give the ions' part. Against measurements, r²SCAN's electronic permittivity was typically 5% off (HSE06's 2%), at worst 31% high or 66% low, and the top frequency 3%. Across 120 crystals, r²SCAN's static permittivity was typically 4% off below 20, and 21% above. Our DFT code gives the electrons' response and force constants. A repeat uses VASP. Our own scripts take slopes where runs give only forces or Berry phases, impose symmetry and sum rules, find the modes, and apply Gonze and Lee's formulas."}, "notes": ["Our DFT code calculated the response to a field and the vibrations at Γ by perturbation theory in PBE+D3, for the relaxed crystal."], "structure": {"cell": {"a": 6.399, "b": 5.448, "c": 9.183}, "sites": [["K", "4c", 0.2447, 0.25, 0.0834], ["N", "4c", 0.0896, 0.25, 0.7446], ["O", "4c", 0.0941, 0.25, 0.6071], ["O", "8d", 0.0895, 0.049, 0.8136]], "relaxed_in": "PBE+D3", "starting_structure": "a measured one from the Crystallography Open Database"}, "values": {"electronic_permittivity": 2.11, "static_permittivity": 4.5, "refractive_index": 1.452, "birefringence": 0.172, "lowest_optical_vibration_at_Γ_in_cm⁻¹": 54, "highest_vibration_at_Γ_without_the_longitudinal_shift_in_cm⁻¹": 1414, "highest_vibration_at_Γ_with_the_longitudinal_shift_in_cm⁻¹": 1420}, "notes_on_the_results": {"notes": ["Electronic permittivity ε∞, with the ions held: 1.78 along a, 2.27 along b and 2.27 along c, with a mean of 2.11. Well below the gap and above the vibrations, the mean gives a refractive index of 1.452, and the birefringence is 0.172.", "Born charges in e, as means over directions: K +1.20, N +1.65 (principal values +0.17, +2.37 and +2.40), O1 −0.95 (principal values −1.73, −0.69 and −0.42), O2 −0.95 (principal values −1.74, −0.69 and −0.42).", "Static permittivity, with the ions free and the cell held: 4.11 along a, 4.73 along b and 4.62 along c, with a mean of 4.49. Of the 2.38 that the ions add to the mean, 0.76 comes from the vibration at 115 cm⁻¹ (kinetic energy 62% K and 29% O), 0.66 from that at 145 cm⁻¹ (57% K and 35% O) and 0.61 from that at 151 cm⁻¹ (58% K and 34% O). The polar vibrations' mean frequency, weighted by what each adds and taken over inverse squares, is 135 cm⁻¹. That leaves out those under 82 cm⁻¹, which together add only 0.09.", "Optical vibrations at Γ, without the longitudinal shift, run from 54 to 1414 cm⁻¹, and number 57. The lowest one's kinetic energy is 58% O, 29% K and 14% N, and the highest one's 70% N and 30% O. With the field that a long polar wave brings, the highest frequency in any direction is 1420 cm⁻¹."]}, "run_times": {"this_calculation": ["Our DFT code, PBE+D3 DFPT Γ-point phonons, permittivity and Born charges with their ground state (20 atoms, 48 k-points, 192-point k-mesh for the field's response in a reduced basis): 84 s on 16 vCPUs (AMD EPYC)."]}}